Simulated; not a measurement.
{"formula": "KVO2(IO3)2·H2O", "space_group": "P2_12_12_1", "property": "spin–orbit splittings at the band edges", "method": {"name": "r²SCAN with spin–orbit coupling", "program": "dft", "known_error": "In our tests on 11 semiconductors with no atom heavier than tellurium, r²SCAN's split-off energies were typically 5% under the measured ones (in Carrier and Wei, arXiv:cond-mat/0403409), while its gaps are usually too narrow, and its spin splittings have had only one test against measurement (Sakano et al., arXiv:1205.3005)."}, "notes": ["The bands, and so the gap, were made self-consistent with spin–orbit coupling, with no atom moved.", "Coordinates of k are in the reciprocal axes of the conventional cell.", "The remaining notes are on the crystal's structure and ground state.", "In a chromate or an alkali metal's vanadate, the gap in r²SCAN can be too wide, as four were by 15 to 23% in our tests."], "values": {"r²SCAN_gap_without_the_coupling_eV": 3.32, "r²SCAN_gap_with_the_coupling_eV": 3.3, "valence_top_at": "near k = (0, 0.42, 0)", "conduction_bottom_at": "near k = (0.42, 0, 0)", "valence_spin_splitting_meV": 5, "valence_spin_splitting_coefficient_α_eV_Å": 0.08, "conduction_spin_splitting_meV": 9}, "structure": {"cell": {"a": 5.864, "b": 8.71, "c": 16.571}, "sites": [["K", "4a", 0.186, 0.1683, 0.2577], ["V", "4a", 0.2056, 0.4971, 0.5908], ["H", "4a", -0.0141, 0.0626, 0.6708], ["H", "4a", 0.1357, 0.1742, 0.7239], ["I", "4a", 0.1439, 0.8709, 0.0653], ["I", "4a", 0.2249, 0.2633, 0.9013], ["O", "4a", 0.0545, 0.1651, 0.6716], ["O", "4a", 0.0202, 0.4784, 0.363], ["O", "4a", 0.0214, 0.8707, 0.6296], ["O", "4a", 0.078, 0.0915, 0.9468], ["O", "4a", 0.0824, 0.6789, 0.1065], ["O", "4a", 0.0879, 0.3424, 0.511], ["O", "4a", 0.1101, 0.381, 0.0528], ["O", "4a", 0.1716, 0.5295, 0.6859], ["O", "4a", 0.1926, 0.8171, 0.3057]], "relaxed_in": "r²SCAN", "starting_structure": "a measured one from the Crystallography Open Database"}, "ground_state": {"method": "r²SCAN", "program": "dft", "energy_above_hull_meV_per_atom": 0, "magnetic_order": "none"}, "notes_on_the_results": {"notes": ["Without the coupling, neither edge is a threefold level that lies clear of the other bands, so no split-off energy is given.", "Spins at the valence edge: the band's two branches lie 4.7 meV apart. The edge lies 0.060 Å⁻¹ from the zone-boundary point k = (0, 0.5, 0), where time reversal makes them meet, and 2.7 meV higher than the band there. Near that point they part by 2αk, with a linear coefficient α of 0.08 eV Å along [0 1 0] and next to nothing across it. The spins keep mostly to one axis, along [0 1 0]. Their component along it makes up 100% of their squared length, with each direction of k weighted by its splitting squared. Rashba's pattern makes up 0% of the spins' squared length, with the same weights.", "Spins at the conduction edge: the band's two branches lie 9.2 meV apart. The edge lies 0.089 Å⁻¹ from the zone-boundary point k = (0.5, 0, 0), where time reversal makes them meet, and 9.8 meV lower than the band there. That is more than the splitting, so the edge has been moved by something else, and no linear coefficient describes it."]}, "run_times": {"this_property": ["r²SCAN+SOC single point with band energies (60 atoms, 12 k-points, with a search for the band edges over many further k-points): 15 min on 16 vCPUs (Intel Xeon)."]}}